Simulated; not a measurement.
{"formula": "ScZr9O20", "space_group": "P1", "property": "magnetic moments under pressure", "method": {"name": "r²SCAN, from cells of slightly less and more volume with the shape and atoms relaxed, at 0 K", "program": "dft", "known_error": "In our tests of r²SCAN on three strongly magnetic metals, the net moment's fall with pressure was within 12% of the measured one in two of them, but three times too small in YFe₂, and in 29 crystals whose d ln m/d ln V was 1 or more, another meta-GGA found no magnetic order in half, and typically differed by a factor of two in the rest."}, "notes": ["The remaining notes are on the crystal's structure and ground state.", "Without a U, r²SCAN can turn an insulating oxide or halide with moments into a metal.", "r²SCAN can give a metal moments that are too large, or that the real one lacks, and can choose the wrong order."], "caution": "Some of these results are doubtful; see the notes after them.", "structure": {"cell": {"a": 6.317, "b": 7.281, "c": 8.083, "alpha": 77.34, "beta": 75.37, "gamma": 72.56}, "sites": [["Sc", "1a", -0.0025, 0.0017, 0.0007], ["Zr", "1a", 0.0001, 0.4991, 0.9997], ["Zr", "1a", 0.198, 0.8005, 0.6092], ["Zr", "1a", 0.2003, 0.2989, 0.6042], ["Zr", "1a", 0.3889, 0.6061, 0.1983], ["Zr", "1a", 0.397, 0.0996, 0.1947], ["Zr", "1a", 0.6014, 0.8979, 0.8045], ["Zr", "1a", 0.6075, 0.3958, 0.8028], ["Zr", "1a", 0.7957, 0.1985, 0.3935], ["Zr", "1a", 0.7944, 0.7019, 0.3979], ["O", "1a", 0.0223, 0.6681, 0.1668], ["O", "1a", 0.0728, 0.2258, 0.1479], ["O", "1a", 0.1063, 0.076, 0.4662], ["O", "1a", 0.1841, 0.6225, 0.4424], ["O", "1a", 0.2178, 0.4818, 0.762], ["O", "1a", 0.291, 0.0171, 0.731], ["O", "1a", 0.319, 0.8822, 0.0592], ["O", "1a", 0.381, 0.4199, 0.0394], ["O", "1a", 0.4108, 0.2731, 0.362], ["O", "1a", 0.4753, 0.8244, 0.3409], ["O", "1a", 0.5203, 0.6747, 0.6605], ["O", "1a", 0.5821, 0.2282, 0.6352], ["O", "1a", 0.6117, 0.0879, 0.9556], ["O", "1a", 0.6794, 0.6187, 0.9413], ["O", "1a", 0.7057, 0.4814, 0.2653], ["O", "1a", 0.7774, 0.0161, 0.2392], ["O", "1a", 0.8126, 0.8778, 0.5622], ["O", "1a", 0.8867, 0.4246, 0.538], ["O", "1a", 0.9259, 0.279, 0.8583], ["O", "1a", 0.9764, 0.8208, 0.8432]], "relaxed_in": "r²SCAN", "starting_structure": "a calculated one from the Materials Project"}, "values": {"log_moment_slope_with_log_volume": null, "hydrostatic_bulk_modulus_GPa": null}, "ground_state": {"method": "r²SCAN", "program": "dft", "energy_above_hull_meV_per_atom": 74, "magnetic_order": "ferromagnetic", "kind_of_order_is_decided_in_this_method": false}, "notes_on_the_results": {"notes": ["Under pressure the cell has a strain that costs next to nothing, so no slope is given.", "Its elastic constants didn't settle whether the structure is mechanically stable, and these results are for it with its symmetry kept.", "The remaining notes are on the crystal's structure and ground state.", "The magnetic order is undecided, since the lowest states are too close to rank with confidence.", "The ground state's Fermi level lies about 0.2 eV below a gap of about 4.4 eV, with 1 hole between them for every 30 atoms. A functional without exact exchange, or a high symmetry, can spread out a carrier that the real crystal traps."]}, "run_times": {"this_property": ["r²SCAN relaxation in a fixed cell, 7 runs (30 atoms, 270 k-points, spin-polarised): from 10 min (21 steps) to 17 min (20 steps) on 16 vCPUs (AMD EPYC), summing to 97 min."]}}